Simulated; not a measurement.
{"formula": "NiPt3", "space_group": "Imm2", "property": "magnetocrystalline anisotropy and orbital moments", "method": {"name": "r²SCAN with spin–orbit coupling, in the projected form, by second variation, summed by tetrahedra", "program": "dft", "known_error": "On 20 ferromagnetic metals in our tests, given their measured structures and orders, it had the measured easy direction for 16 and the anisotropy constant within a factor of two for 10, but another order can reverse its sign. r²SCAN has no unique form for spins that can tilt. On 60 random magnets with small cells, in the DFT code but with smearing, older PAW data and coarser k-meshes, the spin–orbit part in its multicollinear form, which we trust less, differed from the projected form's by a median of 21%, and had the other sign for 6. In the projected form, second variation came within 10% of self-consistent runs for 56 of the 58 of those that had both."}, "notes": ["The anisotropy field is 2K/M, the magnetic hardness is √(K/μ₀M²), and the bound on the energy product is for a coercivity as large as that field.", "With so heavy an element, second variation can be a third off a self-consistent result.", "The anisotropy is for 0 K, and includes the dipolar energy. We haven't tested the orbital moments against measurements.", "An element's sites are numbered as they come in the structure.", "The remaining notes are on the crystal's structure and ground state.", "r²SCAN can give a metal moments that are too large, or that the real one lacks, and can choose the wrong order."], "structure": {"cell": {"a": 2.719, "b": 9.105, "c": 4.687}, "sites": [["Ni", "2a", 0, 0, 0], ["Pt", "2b", 0, 0.5, 0.0098], ["Pt", "4d", 0, 0.2542, 0.6702]], "relaxed_in": "r²SCAN", "starting_structure": "a calculated one from the Alexandria database"}, "values": {"anisotropy_constant_MJ_per_m3": 1.96, "anisotropy_energy_meV_per_magnetic_atom": 0.71, "easy_axis": "c", "hard_axis": "b", "direction_is_clear_of_the_k_point_error": true, "anisotropy_field_T": 13, "magnetic_hardness_parameter": 4.06, "bound_on_the_energy_product_kJ_per_m3": 30, "spin_magnetisation_T": 0.39, "orbital_moments_μB": {"spins along c": {"Ni": 0.032, "Pt1": 0.064, "Pt2": 0.063}, "spins along a": {"Ni": 0.015, "Pt1": 0.087, "Pt2": 0.067}}}, "ground_state": {"method": "r²SCAN", "program": "dft", "energy_above_hull_meV_per_atom": 76, "magnetic_order": "ferromagnetic"}, "notes_on_the_results": {"notes": ["Spin–orbit coupling is added to the collinear state by second variation. In r²SCAN the spin moments within atomic spheres are Ni 1.16, Pt1 0.34, Pt2 0.26 μB. The magnetic atoms are taken to be those of Ni.", "The easiest direction is c. Spins along a cost 0.71 meV per magnetic atom more, and along b, the hardest, 1.07. The barrier between the first two is K = 1.96 MJ/m³, to within about 0.34 from the k-points and how they are summed.", "In meV per magnetic atom, the energy along a less that along c is made of +0.78 from spin–orbit coupling in second variation with smearing, −0.07 from removing the smearing and +0.00 from the dipolar fields between the atoms (without a sample's shape). Half the change in each element's spin–orbit energy is Ni +0.26, Pt +0.30. That splits what two elements cause together equally between them, and would add up to the first part if second order were exact.", "Orbital moments are means over a site's atoms, projected on orthogonalised (Löwdin) atomic orbitals, in second variation, and positive where parallel to the atom's spin.", "The dipolar part is summed over the spin density of the run without spin–orbit coupling. It leaves out each atom's field on itself, taking an atom to be all the points that lie nearest to it.", "In its projected form, r²SCAN sees the spin density only along the direction that is being tested, so a tilt of the spins away from that direction has no exchange field.", "The finest k-mesh has 17,280 points. The directions' energies are summed on it by tetrahedra, which have no smearing but converge more slowly with the k-mesh. The density, the spin and orbital moments and the elements' shares have a Gaussian smearing of 0.1 eV. The PAW data and the cutoff, of 627 eV, are the defaults of the DFT code.", "The remaining notes are on the crystal's structure and ground state.", "Another structure of this formula, one built by analogy with a form of CoPt₃, in space group R-3m, lies 73 meV per atom below the crystal."]}, "run_times": {"this_property": ["r²SCAN single point (4 atoms, 640 k-points, spin-polarised): 71 s on 4 vCPUs (Intel Xeon).", "NumPy and SciPy, dipolar sum over the spin density: 3 s on 4 vCPUs (Intel Xeon).", "r²SCAN single point with force-theorem magnetic anisotropy, continued from the converged state, 3 runs (4 atoms, 640 k-points, spin-polarised): from 1.9 min to 15 min (17,280-point k-mesh for the non-self-consistent bands) on 4 vCPUs (Intel Xeon), summing to 24 min.", "Together these used 1.7 vCPU-hours."]}}